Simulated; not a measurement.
{"formula": "K5RhO4F2", "space_group": "Amm2", "property": "effective masses", "method": {"name": "r²SCAN without spin–orbit coupling or phonons, as the bare bands' conductivity masses, averaged over each edge's carriers at 300 K", "program": "The DFT code and BoltzTraP2 26.3.1"}, "notes": ["A carrier's mass is the harmonic mean over directions.", "The distance to the next band is the least at one k-point, among the states within 0.1 eV of the edge.", "Coordinates of k are in the reciprocal axes of the conventional cell.", "The remaining notes are on the crystal's structure and ground state.", "In our tests on compounds of Rh, Ir, Pd, Pt or Au with oxygen or a halogen, the gap in r²SCAN was typically 30 to 50% narrower than HSE06's, which may itself be too wide."], "caution": "Some of these results are doubtful; see the notes after them.", "values": {"electron_mass_mₑ": 10, "electron_masses_by_direction_mₑ": {"along c": 6.8, "along b": 13, "along a": 16}, "electron_density_of_states_mass_mₑ": 12, "effective_density_of_conduction_states_at_300_K_per_cm3": 1e+21, "conduction_bottom_at": "near k = (0, 0, 0.32)", "distance_to_the_next_conduction_band_eV": 0.22, "hole_mass_mₑ": 12, "hole_masses_by_direction_mₑ": {"along c": 9.4, "along b": 12, "along a": 16}, "hole_density_of_states_mass_mₑ": 15, "effective_density_of_valence_states_at_300_K_per_cm3": 1.4e+21, "valence_top_at": "near k = (0.5, 0, 0.34)", "distance_to_the_next_valence_band_eV": 0.01}, "structure": {"cell": {"a": 7.75, "b": 9.436, "c": 6.322}, "sites": [["K", "2a", 0, 0, 0], ["K", "8f", 0.2602, 0.1904, 0.4909], ["Rh", "2b", 0.5, 0, -0.0015], ["O", "4c", 0.3051, 0, 0.1601], ["O", "4e", 0.5, 0.1472, 0.804], ["F", "4d", 0, 0.2179, 0.7486]], "relaxed_in": "r²SCAN", "starting_structure": "a calculated one from the Alexandria database"}, "ground_state": {"method": "r²SCAN", "program": "dft", "energy_above_hull_meV_per_atom": 65, "magnetic_order": "none"}, "notes_on_the_results": {"notes": ["The gap of these bands, 1.19 eV, is well under HSE06's with spin–orbit coupling, 2.58, but HSE06 can overstate the gaps of such compounds, so either may be the nearer."], "on_the_method": {"known_error": "We have no test on bands as narrow as its electrons' and holes', whose masses depend strongly on the functional, and whose real carriers often hop as small polarons."}}, "run_times": {"this_property": ["r²SCAN single point with band energies, 2 runs (12 atoms, 48 k-points): 15 s (bands at 52 k-points) and 17 s (bands at 1 k-point) on 4 vCPUs (Intel Xeon).", "r²SCAN single point with band energies, 3 runs (12 atoms, 48 k-points): from 11 s (bands at 198 k-points) to 21 s (bands at 320 k-points) on 16 vCPUs (Intel Xeon), summing to 51 s.", "BoltzTraP2, band interpolation and Boltzmann transport (12 atoms, 5 bands, 210 irreducible k-points): 6 s on 4 vCPUs (Intel Xeon).", "Together these used 16 vCPU-minutes."]}}